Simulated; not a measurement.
{"formula": "TaBS", "space_group": "P-3m1", "property": "relaxed structure and formation energy", "method": {"name": "r²SCAN+rVV10", "program": "dft", "known_error": "On layered crystals in our tests, it missed measured formation enthalpies by 0.08 eV per atom and volumes by 1.9% on average. Its competing phases and elements may have used any of our builds. Put on one zero, their energies agreed within 0.13 meV per atom in nine of ten, but about one magnetic run in fifty ended in another state."}, "notes": ["The values with spin–orbit coupling rest on a further run, with no atom moved. All the others leave it out.", "The hull is built from a list of measured and predicted phases of these elements, in the same method. Most of those were relaxed by a learned potential and then loosely by DFT, which in a few left the potential's cell as it was.", "In our tests the cohesive energies of 22 transition metals missed by 0.4 eV per atom on average, and a compound carries its elements' errors in proportion.", "The states at the Fermi level are averaged over about 0.1 eV.", "The formation energy is relative to bcc Ta, α-rhombohedral B and orthorhombic S₈."], "structure": {"cell": {"a": 3.198, "c": 9.5}, "sites": [["Ta", "2c", 0, 0, 0.1651], ["B", "2d", "1/3", "2/3", 0.0012], ["S", "2d", "1/3", "2/3", 0.6639]], "relaxed_in": "r²SCAN+rVV10", "before_relaxation": {"source": "a calculated one from the Alexandria database", "space_group": "C2/m", "cell": {"a": 5.552, "b": 3.205, "c": 10.391, "beta": 91.28}, "sites": [["Ta", "4i", 0.0064, 0, 0.1528], ["B", "4i", 0.3334, 0, 0.0009], ["S", "4i", 0.3204, 0, 0.6889]]}}, "values": {"formation_energy_eV_per_atom": -1.039, "energy_above_hull_meV_per_atom": 17, "cohesive_energy_eV_per_atom": 6.95, "band_gap_eV": 0.0, "states_at_fermi_level_per_eV_per_atom": 0.16, "unenhanced_sommerfeld_coefficient_mJ_per_K2_per_mol_of_atoms": 0.37, "density_g_per_cm3": 8.83, "volume_Å3_per_atom": 14.02, "magnetic_order": "none", "formation_energy_with_spin_orbit_eV_per_atom": -1.033, "band_gap_with_spin_orbit_eV": 0.0, "states_at_fermi_level_with_spin_orbit_per_eV_per_atom": 0.16, "dimensions_of_bonding": 2, "is_polar": false, "nearest_neighbours_Å": {"B–B": 1.85, "Ta–B": 2.42, "Ta–S": 2.46}, "neighbours": {"Ta": "6 B (3 at 2.42 and 3 at 2.43 Å), 3 S at 2.46 Å and 7 Ta (1 at 3.14 and 6 at 3.20 Å)", "B": "3 B at 1.85 Å and 6 Ta (3 at 2.42 and 3 at 2.43 Å)", "S": "3 Ta at 2.46 Å"}, "lowest_mixture_of_other_formulas": [{"formula": "Ta5B12", "space_group": "R-3m", "share_of_atoms": 0.472, "formation_energy_eV_per_atom": -0.72, "structure_is_from": "our own calculations"}, {"formula": "Ta3S5", "space_group": "P1", "share_of_atoms": 0.385, "formation_energy_eV_per_atom": -1.266, "structure_is_by_analogy": true}, {"formula": "Ta27S50", "space_group": "P1", "share_of_atoms": 0.143, "formation_energy_eV_per_atom": -1.245, "structure_is_from": "the Materials Project"}], "energy_above_that_mixture_meV_per_atom": -34}, "notes_on_the_results": {"notes": ["DFT reaches this structure both by itself and after a learned potential has taken the relaxation's first steps. No distortion of lower symmetry was looked for, except any that an order of spins or orbitals brings, so the crystal may be unstable against one.", "The crystal's relaxation began in space group C2/m with 6 atoms in the primitive cell, and ended within 0.03 Å of the higher symmetry of space group P-3m1.", "Through its 3 S, Ta shares corners with 6 Ta (Ta–S–Ta 81°). That count leaves out B.", "The strongest bonds, judged by their lengths, form layers, and the shortest contact between those is S–S at 3.62 Å.", "The crystal lies 17 meV per atom above another structure of this formula, one from our own calculations in space group R3m. That structure has a formation energy of −1.056 eV per atom and 13.9 Å³ per atom, and is listed with 6 atoms in its primitive cell. On its own mesh of k-points, that structure's gap is zero in r²SCAN+rVV10.", "The relaxed crystal is itself among the listed phases, one from our own calculations.", "No lower state came from starting with parallel spins.", "Its electrons could fill whole bands, but these overlap the next by at least 1.76 eV."]}, "run_times": {"relaxation_and_ground_state": ["The learned potential PET-MAD, first guess at the structure, which DFT may not use (6 atoms): 9 s on 4 vCPUs (Intel Xeon).", "r²SCAN+rVV10 single point, 5 runs (6 atoms): from 8 s (98 k-points, spin-polarised) to 12 s (384 k-points, spin-polarised, light settings) on 4 vCPUs (AMD EPYC), summing to 48 s.", "r²SCAN+rVV10 relaxation, 2 runs (6 atoms): 15 s (1,152 k-points, 7 steps) and 16 s (480 k-points, 8 steps) on 16 vCPUs (AMD EPYC).", "r²SCAN+rVV10 relaxation, 3 runs (6 atoms): from 10 s (192 k-points, 3 steps) to 15 s (160 k-points, 7 steps) on 4 vCPUs (AMD EPYC), summing to 39 s.", "r²SCAN+rVV10 single point with band energies (6 atoms, 512 k-points, bands at 689 k-points): 9 s on 16 vCPUs (AMD EPYC).", "r²SCAN+rVV10 single point with density of states (6 atoms, 225 k-points, 1,800-point k-mesh for the density of states): 6 s on 16 vCPUs (AMD EPYC).", "r²SCAN+rVV10+SOC single point with density of states (6 atoms, 225 k-points, 1,800-point k-mesh for the density of states): 14 s on 16 vCPUs (AMD EPYC).", "Together these used 22 vCPU-minutes."]}}